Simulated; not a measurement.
{"formula": "C12H8Cl2N4Ni", "space_group": "Fdd2", "property": "Bader charges", "method": {"name": "r²SCAN+rVV10, with Bader's analysis of the density", "program": "our DFT code", "known_error": "In our tests on over 100 crystals, our DFT code's and VASP's mean charges of an element differed by 0.01 e in the median, and by about 0.3 e at most, in perchlorates, where our DFT code's match a calculation with all the electrons."}, "notes": ["Sites are numbered by element in the order of the structure's list, and are given only where an element's atoms differ by 0.05 e or more.", "A Bader charge is not an oxidation state: in a salt it's usually smaller, and in an alloy it also counts how the atoms share the space.", "Our own script averages the atoms' charges, and gives any maximum of the density on a bond between two like atoms of a non-metal or metalloid to those atoms.", "The remaining notes are on the crystal's structure and ground state.", "Without a U, the gap in r²SCAN+rVV10 of a compound with moments on an open d shell can be several times too narrow.", "r²SCAN+rVV10 can choose the wrong magnetic order, or give one to a crystal that really has none."], "caution": "The crystal's structure or ground state is in some doubt; see the notes after the results.", "values": {"mean_charges_e": {"Ni": 1.17, "C": 0.36, "N": -1.29, "H": 0.12, "Cl": -0.64}, "charges_of_unlike_sites_e": {"C1": 0.59, "C2": 0.08, "C3": 0.94, "C4": 0.01, "C5": 0.53, "C6": 0.0, "N1": -1.32, "N2": -1.26, "H1": 0.11, "H2": 0.16, "H3": 0.15, "H4": 0.08}, "mean_basin_volumes_Å3": {"Ni": 9.7, "C": 10.2, "N": 17.1, "H": 5.8, "Cl": 27.9}}, "structure": {"cell": {"a": 25.865, "b": 26.731, "c": 3.54}, "sites": [["Ni", "8a", 0, 0, 0], ["C", "16b", 0.002, 0.1101, 0.0322], ["C", "16b", 0.0152, 0.3414, 0.6066], ["C", "16b", 0.0223, 0.1972, 0.1362], ["C", "16b", 0.0681, 0.3328, 0.6612], ["C", "16b", 0.0809, 0.4207, 0.5605], ["C", "16b", 0.1009, 0.3735, 0.6336], ["N", "16b", 0.0301, 0.4287, 0.515], ["N", "16b", 0.0543, 0.2272, 0.1647], ["H", "16b", 0.0426, 0.102, 0.9889], ["H", "16b", 0.0824, 0.2957, 0.7232], ["H", "16b", 0.1056, 0.4533, 0.5399], ["H", "16b", 0.1079, 0.1186, 0.4235], ["Cl", "16b", 0.0594, 0.0234, 0.5084]], "relaxed_in": "r²SCAN+rVV10", "starting_structure": "a measured one from the Crystallography Open Database"}, "ground_state": {"method": "r²SCAN+rVV10", "program": "our DFT code", "energy_above_hull_meV_per_atom": 274, "magnetic_order": "ferromagnetic", "kind_of_order_is_decided_in_this_method": false}, "notes_on_the_results": {"notes": ["The remaining notes are on the crystal's structure and ground state.", "The crystal's relaxation began in space group Cc with 54 atoms in the primitive cell, and ended within 0.03 Å of the higher symmetry of space group Fdd2.", "The magnetic order is undecided, since the lowest states are too close to rank with confidence."]}, "run_times": {"this_property": ["Our DFT code, r²SCAN+rVV10 single point with Bader charges (54 atoms, 120 k-points, spin-polarised): 3.1 min on 16 vCPUs (AMD EPYC)."]}}